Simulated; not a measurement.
{"title": "Br* + H* → HBr(g), at two bonded surface atoms (Ge–Br and Ge–H) on otherwise H-covered Si(110)", "sort": "recombinative desorption", "process": "epitaxy on Si from the vapour, or its doping, pretreatment or contamination", "equation": "Br* + H* → HBr(g)", "surface": "H-covered Si(110): unreconstructed. Each dangling bond bears H, except at the reacting site. The site is two bonded surface atoms (Ge and Ge), of which the first bears Br and the second H. In the equation, * marks a group on the surface.", "series": [{"series": "recombinative desorption, as the reaction changes (crystal: Si; face: (110); cover of the other sites: H; site: two bonded surface atoms; site's atoms: Ge and Ge)", "what_changes": "the reaction", "here": "Br* + H* → HBr(g), at two bonded surface atoms (Ge–Br and Ge–H)"}, {"series": "recombinative desorption, as the site's atoms change (reaction: Br* + H* → HBr(g); crystal: Si; face: (110); cover of the other sites: H; site: two bonded surface atoms)", "what_changes": "the site's atoms", "here": "at two bonded surface atoms (Ge–Br and Ge–H)"}, {"series": "recombinative desorption, as the face changes (reaction: Br* + H* → HBr(g); crystal: Si; cover of the other sites: H; site's atoms: Ge and Ge)", "what_changes": "the face", "here": "(110), at two bonded surface atoms (Ge–Br and Ge–H)"}, {"series": "recombinative desorption, as the site changes (reaction: Br* + H* → HBr(g); crystal: Si; face: (110); cover of the other sites: H; site's atoms: Ge and Ge)", "what_changes": "the site", "here": "at two bonded surface atoms (Ge–Br and Ge–H)"}], "method": {"slab": "The slab has 5 atomic layers, and was built at the bulk's r²SCAN+rVV10 lattice constants. Its lowest layer is held, as is the underside's ending of H. The top's reconstruction and cover were chosen, and weren't tested against others. For this record DFT relaxed all but the 24 held atoms of the slab's 84 (Ge₂Si₅₈H₂₃Br), in a periodic cell of 11.53 by 10.87 Å at 90° (1.25 nm²) that is 25 Å high.", "dft": "Plane-wave PAW DFT in our DFT code, with a cutoff of 510 eV (around which the plane waves fade out), a 2×2 mesh of k-points shifted from Γ by 0.5 and 0.5 of a step, Gaussian smearing of 0.02 eV and a dipole correction. Each gas is one molecule in a box, at the same cutoff. Structures were converged on r²SCAN+rVV10's own forces, to 0.03 eV/Å unless a doubt says otherwise, by our optimiser, in which a learned potential only chooses the next point. Each energy is then a single point with a search for lower electronic states, magnetic ones included. The values in HSE06-D3(BJ), rev-vdW-DF2 and RPBE are such single points on r²SCAN+rVV10's structures, and not those methods' own minima or saddles. RPBE has no dispersion term, so can put a state that dispersion binds, as it does a large adsorbed molecule, far too high.", "search": "Paths were searched with the potential PET-MAD (PET-MAD-S 1.6, learned from r²SCAN without spin), with D3(BJ) added. From 3 choices of reacting atoms it relaxed 189 poses with the bonds half made, tried to climb from 3 of them to saddles, and drove the bonds from 20 other starts, and found 23 paths, repeats included. One of the lowest paths was then tried in DFT. Each saddle has a negative curvature in DFT, and was followed down on both sides. A lower path, or another reaction altogether, may exist.", "clusters": "A value “on a cluster” is the slab's in HSE06-D3(BJ), plus the named method's less HSE06-D3(BJ)'s on H13BrGe2Si4, which is cut from each structure around the reacting atoms, with H on its 10 cut bonds. A gas is its own cluster. Those runs are our DFT code's, all-electron and scalar-relativistic, with the functionals in x2c-TZVPPall with added diffuse functions, and with no counterpoise correction. CCSD(T) is on restricted Hartree–Fock orbitals, with a frozen core and frozen natural orbitals, in x2c-TZVPPall, and MP2 adds the step to x2c-QZVPPall with diffuse functions, without extrapolating. Whatever the cluster leaves out, such as most of a molecule's binding by dispersion, stays the hybrid's. As a test of the cut, the change from r²SCAN+rVV10 to HSE06-D3(BJ) in the barrier differs by 0.00 eV between cluster and slab, or 0% of that value.", "zero_point_terms": "They are harmonic, from the vibrations of 10 atoms at and around the reacting bonds, with all the others held. Each is for r²SCAN+rVV10's own states, and needn't suit a method whose value is between others."}, "known_errors": ["This sort of step missed our check against measurements. Against 6 measured barriers to the desorption of H₂ from Si, Ge and diamond, and of HCl and HBr from Ge, with zero-point terms added and the lowest of our mechanisms for each, r²SCAN+rVV10 was off by 0.33 eV on average (15% of their mean size), and too high in 4. On the same structures the error was 0.34 eV (15%) in HSE06-D3(BJ), 0.43 eV (19%) in rev-vdW-DF2, 0.49 eV (21%) in RPBE. Of 8 differences over 0.3 eV between those cases, r²SCAN+rVV10 had the right sign in 8, and was off by 0.63 eV (39%) on average. Most of the references rest on desorption peaks with an assumed prefactor, and are uncertain by about 15%. The largest misses, on diamond, are each for one mechanism. ", "In 94 random steps of this kind, a second search with two to four times the tries found a path more than 0.1 eV lower, or one with no barrier, in 6, where barriers averaged 1.0 eV. Six slower ones hadn't ended, and neither search can find a mechanism that wasn't among its routes.", "On our structures, mostly of non-metals, VASP's single points repeated 133 of r²SCAN+rVV10's barriers to 0.008 eV on average (1% of their mean size), and 159 reaction energies to 0.012 eV (1%). A finer k-mesh moved such values by under 0.01 eV on average (under 1%), and by 0.17 eV at most.", "Energies are electronic ones, extrapolated to no smearing, with no zero-point, thermal or entropy terms and no spin–orbit coupling. They hold for this slab and coverage, and the slab's size wasn't varied for this case."], "reacting_bonds": {"site_and_mechanism": "the two groups join and leave", "bonds_to_form": ["Br84–H83"], "bonds_to_break": ["Ge2–H83"], "pairs_that_the_search_drew_together": ["Ge2–Br84"], "bonds_free_to_break_or_stay": ["Ge5–Br84"]}, "outcome": "One saddle was found on the path. The path's largest rise is from the surface before the step to the products apart.", "values": [{"quantity": "barrier", "definition": "The energy of the saddle less that of the surface before the step.", "eV": {"r²SCAN+rVV10": 2.05, "CCSD(T) on a cluster": 2.19, "HSE06-D3(BJ)": 2.05, "rev-vdW-DF2": 1.77, "RPBE": 1.72, "ωB97M-V on a cluster": 2.18}, "agreement": "The slab's 3 methods with dispersion span 0.28 eV, or 14% of r²SCAN+rVV10's value.", "zero_point_term_to_add_eV": {"r²SCAN+rVV10": -0.07}}, {"quantity": "reverse barrier", "definition": "The energy of the saddle less that of the path's end.", "eV": {"r²SCAN+rVV10": 0.03, "CCSD(T) on a cluster": 0.11, "HSE06-D3(BJ)": 0.05, "rev-vdW-DF2": 0.05, "RPBE": 0.04, "ωB97M-V on a cluster": 0.13}, "agreement": "The slab's 3 methods with dispersion span 0.02 eV.", "zero_point_term_to_add_eV": {"r²SCAN+rVV10": -0.02}}, {"quantity": "largest rise", "definition": "Each method's own largest rise from one state to a later one, between the reactants and the products, among the states that it calculated. In r²SCAN+rVV10 it's from the surface before the step to the products apart.", "eV": {"r²SCAN+rVV10": 2.37, "CCSD(T) on a cluster": 2.42, "HSE06-D3(BJ)": 2.4, "rev-vdW-DF2": 2.02, "RPBE": 1.72, "ωB97M-V on a cluster": 2.44}, "agreement": "The slab's 3 methods with dispersion span 0.38 eV, or 16% of r²SCAN+rVV10's value.", "zero_point_term_to_add_eV": {"r²SCAN+rVV10": -0.08}}, {"quantity": "reaction energy", "definition": "The energy of the products apart less that of the surface before the step. It's negative where the step releases energy. The surface after is the lowest of 3 relaxed forms.", "eV": {"r²SCAN+rVV10": 2.37, "CCSD(T) on a cluster": 2.42, "HSE06-D3(BJ)": 2.4, "rev-vdW-DF2": 2.02, "RPBE": 1.56, "ωB97M-V on a cluster": 2.44}, "agreement": "The slab's 3 methods with dispersion agree on the sign, and span 0.38 eV, or 16% of r²SCAN+rVV10's value. RPBE, without dispersion, has the same sign as r²SCAN+rVV10.", "zero_point_term_to_add_eV": {"r²SCAN+rVV10": -0.08}}, {"quantity": "reaction energy before anything leaves", "definition": "The energy of the path's end less that of the surface before the step.", "eV": {"r²SCAN+rVV10": 2.02, "CCSD(T) on a cluster": 2.08, "HSE06-D3(BJ)": 2.0, "rev-vdW-DF2": 1.72, "RPBE": 1.68, "ωB97M-V on a cluster": 2.05}, "agreement": "The slab's 3 methods with dispersion agree on the sign, and span 0.30 eV, or 15% of r²SCAN+rVV10's value. RPBE, without dispersion, has the same sign as r²SCAN+rVV10.", "zero_point_term_to_add_eV": {"r²SCAN+rVV10": -0.05}}, {"quantity": "desorption energy of what leaves", "definition": "The energy of the products apart less that of the path's end. It includes the surface's relaxation afterwards, and no barrier to it was searched for.", "eV": {"r²SCAN+rVV10": 0.34, "CCSD(T) on a cluster": 0.34, "HSE06-D3(BJ)": 0.4, "rev-vdW-DF2": 0.3, "RPBE": -0.13, "ωB97M-V on a cluster": 0.39}, "agreement": "The slab's 3 methods with dispersion agree on the sign, and span 0.10 eV, or 29% of r²SCAN+rVV10's value. RPBE, without dispersion, has the opposite sign to r²SCAN+rVV10.", "zero_point_term_to_add_eV": {"r²SCAN+rVV10": -0.04}}], "rate_constants": {"about": "log₁₀ of rates in s⁻¹ over one saddle at one site, by harmonic transition-state theory. Each takes its method's energies, and r²SCAN+rVV10's quantum vibrations of the atoms that the zero-point terms cover, with those under 50 cm⁻¹ raised to that. The spread is that of the methods with dispersion. It isn't the whole error, since tunnelling, other paths, anharmonic motion and the other atoms' entropy are left out. None is given where a barrier is too low for the theory, or from a molecule that the method binds by under 3kT. They haven't been checked against measurements, and aren't rates of growth or etching.", "tables": [{"of": "From the surface before the step over the saddle. The products lie above this saddle, so the whole step can be far slower.", "rates": [{"celsius": 400, "log10_per_second": {"r²SCAN+rVV10": -1.8, "CCSD(T) on a cluster": -2.8, "HSE06-D3(BJ)": -1.8, "rev-vdW-DF2": 0.4, "RPBE": 0.7, "ωB97M-V on a cluster": -2.7}, "spread_in_decades": 3.2}, {"celsius": 600, "log10_per_second": {"r²SCAN+rVV10": 1.7, "CCSD(T) on a cluster": 0.9, "HSE06-D3(BJ)": 1.7, "rev-vdW-DF2": 3.3, "RPBE": 3.6, "ωB97M-V on a cluster": 1.0}, "spread_in_decades": 2.4}, {"celsius": 800, "log10_per_second": {"r²SCAN+rVV10": 3.9, "CCSD(T) on a cluster": 3.2, "HSE06-D3(BJ)": 3.9, "rev-vdW-DF2": 5.2, "RPBE": 5.4, "ωB97M-V on a cluster": 3.3}, "spread_in_decades": 2.0}, {"celsius": 1000, "log10_per_second": {"r²SCAN+rVV10": 5.4, "CCSD(T) on a cluster": 4.8, "HSE06-D3(BJ)": 5.4, "rev-vdW-DF2": 6.5, "RPBE": 6.7, "ωB97M-V on a cluster": 4.9}, "spread_in_decades": 1.7}]}, {"of": "Backwards from the path's end over the saddle. The molecule can desorb instead, so this doesn't rank gases by how readily they react.", "rates": [{"celsius": 400, "log10_per_second": {"r²SCAN+rVV10": null, "CCSD(T) on a cluster": 11.0, "HSE06-D3(BJ)": null, "rev-vdW-DF2": null, "RPBE": null, "ωB97M-V on a cluster": 10.9}}, {"celsius": 600, "log10_per_second": {"r²SCAN+rVV10": null, "CCSD(T) on a cluster": 11.2, "HSE06-D3(BJ)": null, "rev-vdW-DF2": null, "RPBE": null, "ωB97M-V on a cluster": 11.1}}, {"celsius": 800, "log10_per_second": {"r²SCAN+rVV10": null, "CCSD(T) on a cluster": 11.3, "HSE06-D3(BJ)": null, "rev-vdW-DF2": null, "RPBE": null, "ωB97M-V on a cluster": 11.2}}, {"celsius": 1000, "log10_per_second": {"r²SCAN+rVV10": null, "CCSD(T) on a cluster": null, "HSE06-D3(BJ)": null, "rev-vdW-DF2": null, "RPBE": null, "ωB97M-V on a cluster": 11.3}}]}]}, "states": {"about": "All of these are r²SCAN+rVV10's, unless a key names another method. An atom's number is its place in the cell, and a bonded neighbour is any atom within about 1.3 times the sum of the covalent radii, which at a saddle can be a mere contact. Energies count from the surface before the step, with any arriving gas far away. An imaginary wavenumber is from DFT's curvature along a direction that the optimiser's model gave, so its size is a lower limit. Stiff vibrations are the harmonic ones above 1300 cm⁻¹, of the atoms around the reacting bonds alone. Bader's charges are left out where their basins were doubtful, and on a slab with covalent bonds between like atoms, where their signs can mislead. Löwdin's are on another scale, and are too positive by the electrons that their orbitals miss, as their mean shows. A slab's gap and edges are those of the whole thin slab at its k-points, surface states and underside included, so they aren't the material's own. Those points omit Γ, so they can overstate even the slab's gap, and serve only to compare states. Where a molecule has no bound empty level, its LUMO is a state of its box. The dipole is the whole cell's, and is positive where its positive end is on top.", "in_order": [{"state": "the surface before the step", "is": "a minimum", "energy_eV": 0.0, "lengths_Å": {"Br84–H83": 4.02, "Ge2–H83": 1.53, "Ge2–Br84": 3.79, "Ge5–Br84": 2.36}, "stiff_vibrations_per_cm": [2072, 2163, 2164], "bonded_neighbours_Å": {"Ge2": "H83 1.53, Si4 2.37, Si14 2.38, Ge5 2.41", "Ge5": "Br84 2.36, Si3 2.37, Si17 2.40, Ge2 2.41", "H83": "Ge2 1.53", "Br84": "Ge5 2.36"}, "loewdin_charges_e": {"Ge2": 0.04, "Ge5": 0.2, "H83": -0.01, "Br84": -0.23, "mean of all atoms": 0.04}, "gap_eV": {"r²SCAN+rVV10": 2.05, "HSE06-D3(BJ)": 2.48}, "band_edges_from_the_vacuum_eV": {"r²SCAN+rVV10": {"highest_filled": -5.55, "lowest_empty": -3.5}, "HSE06-D3(BJ)": {"highest_filled": -5.78, "lowest_empty": -3.3}}, "dipole_e_Å": -0.19}, {"state": "the path's start", "is": "a minimum", "energy_eV": 0.0, "lengths_Å": {"Br84–H83": 4.02, "Ge2–H83": 1.53, "Ge2–Br84": 3.79, "Ge5–Br84": 2.36}}, {"state": "the saddle", "is": "a saddle", "energy_eV": 2.05, "lengths_Å": {"Br84–H83": 1.49, "Ge2–H83": 2.32, "Ge2–Br84": 3.57, "Ge5–Br84": 2.88}, "angles_deg": {"Ge2–H83–Br84": 137, "Ge5–Br84–H83": 66}, "imaginary_wavenumber_per_cm": 55, "stiff_vibrations_per_cm": [1757, 2128, 2158], "bonded_neighbours_Å": {"Ge2": "Si4 2.42, Si14 2.45, Ge5 2.43", "Ge5": "Si17 2.37, Si3 2.37, Ge2 2.43, Br84 2.88", "H83": "Br84 1.49", "Br84": "H83 1.49, Ge5 2.88"}, "loewdin_charges_e": {"Ge2": -0.23, "Ge5": 0.19, "H83": 0.18, "Br84": -0.03, "mean of all atoms": 0.04}, "gap_eV": {"r²SCAN+rVV10": 1.46, "HSE06-D3(BJ)": 1.88}, "dipole_e_Å": 0.01}, {"state": "the path's end", "is": "a minimum", "energy_eV": 2.02, "lengths_Å": {"Br84–H83": 1.43, "Ge2–H83": 3.28, "Ge2–Br84": 4.07, "Ge5–Br84": 3.0}, "stiff_vibrations_per_cm": [2117, 2151, 2541], "bonded_neighbours_Å": {"Ge2": "Ge5 2.42, Si4 2.44, Si14 2.48", "Ge5": "Si3 2.38, Si17 2.38, Ge2 2.42", "H83": "Br84 1.43", "Br84": "H83 1.43"}, "loewdin_charges_e": {"Ge2": -0.21, "Ge5": 0.16, "H83": 0.22, "Br84": 0.01, "mean of all atoms": 0.04}, "gap_eV": {"r²SCAN+rVV10": 1.43, "HSE06-D3(BJ)": 1.85}, "dipole_e_Å": 0.16}, {"state": "the surface after the step", "is": "a minimum", "stiff_vibrations_per_cm": [2131, 2157], "bonded_neighbours_Å": {"Ge2": "Ge5 2.40, Si4 2.44, Si14 2.51", "Ge5": "Si3 2.38, Si17 2.38, Ge2 2.40"}, "loewdin_charges_e": {"Ge2": -0.13, "Ge5": 0.16, "mean of all atoms": 0.04}, "gap_eV": {"r²SCAN+rVV10": 1.15, "HSE06-D3(BJ)": 1.57}, "band_edges_from_the_vacuum_eV": {"r²SCAN+rVV10": {"highest_filled": -5.23, "lowest_empty": -4.08}, "HSE06-D3(BJ)": {"highest_filled": -5.43, "lowest_empty": -3.86}}, "dipole_e_Å": -0.05}, {"state": "the leaving gas", "is": "a molecule of HBr", "lengths_Å": {"Br84–H83": 1.42}, "stiff_vibrations_per_cm": [2637], "bonded_neighbours_Å": {"H83": "Br84 1.42", "Br84": "H83 1.42"}, "loewdin_charges_e": {"H83": 0.22, "Br84": -0.14, "mean of all atoms": 0.04}, "homo_lumo_gap_eV": {"r²SCAN+rVV10": 6.8, "HSE06-D3(BJ)": 7.32}}]}, "structures": {"about": "Positions in Å of the reacting groups and the atoms that hold them, with the vacuum along +z. The slab is periodic in its plane, so two bonded atoms may be printed a cell apart. The minima and saddles are r²SCAN+rVV10's.", "the path's start": "Ge2 3.78 1.31 14.91; Si3 7.75 1.31 14.88; Si4 1.89 2.73 14.90; Ge5 5.79 2.64 14.85; Si14 3.84 -0.04 12.94; Si17 5.77 4.12 12.97; H83 3.81 0.42 16.16; Br84 5.81 3.83 16.89", "the saddle": "Ge2 3.76 1.09 15.24; Si3 7.73 1.33 14.84; Si4 1.97 2.68 14.88; Ge5 5.66 2.45 14.56; Si14 3.84 0.01 13.04; Si17 5.76 4.16 12.93; H83 4.77 2.16 17.04; Br84 5.58 3.39 17.28", "the path's end": "Ge2 3.73 1.05 15.32; Si3 7.71 1.32 14.83; Si4 1.96 2.67 14.88; Ge5 5.60 2.39 14.58; Si14 3.87 0.05 13.05; Si17 5.74 4.12 12.94; H83 5.10 2.90 17.66; Br84 5.98 3.90 17.15"}, "run_times": ["relaxations with the learned potential PET-MAD and D3(BJ) (84 atoms): 31 s on 8 vCPUs (AMD EPYC).", "search for the step's paths with the learned potential PET-MAD and D3(BJ) (84 atoms): 983 s on 16 vCPUs (Intel Xeon).", "r²SCAN+rVV10 relaxation in our DFT code, with the learned potential PET-MAD choosing the steps, 4 runs (82 to 84 atoms): 36 to 48 s each on 16 vCPUs (AMD EPYC).", "r²SCAN+rVV10 single point in our DFT code, with a search for lower electronic states, 8 runs (82 to 84 atoms): 54 to 171 s each on 16 vCPUs (AMD EPYC).", "r²SCAN+rVV10 search for saddles and their ends in our DFT code, with the learned potential PET-MAD choosing the steps (84 atoms): 572 s on 16 vCPUs (AMD EPYC).", "r²SCAN+rVV10 relaxation of a molecule in our DFT code, with the learned potential PET-MAD choosing the steps (2 atoms): 19 s on 8 vCPUs (AMD EPYC).", "r²SCAN+rVV10 single point of a molecule in our DFT code, with a search for lower electronic states (2 atoms): 18 s on 8 vCPUs (AMD EPYC).", "rev-vdW-DF2 single point of a molecule in our DFT code, with a search for lower electronic states (2 atoms): 15 s on 8 vCPUs (AMD EPYC).", "RPBE single point of a molecule in our DFT code, with a search for lower electronic states (2 atoms): 9 s on 8 vCPUs (AMD EPYC).", "HSE06-D3(BJ) single point of a molecule in our DFT code, with a search for lower electronic states (2 atoms): 17 s on 8 vCPUs (AMD EPYC).", "rev-vdW-DF2 single point in our DFT code, with a search for lower electronic states (84 atoms): 45 s on 16 vCPUs (AMD EPYC).", "RPBE single point in our DFT code, with a search for lower electronic states (84 atoms): 40 s on 16 vCPUs (AMD EPYC).", "HSE06-D3(BJ) single point in our DFT code, with a search for lower electronic states (84 atoms): 20 s on one H200.", "rev-vdW-DF2 single points on 3 structures in our DFT code, with a search for lower electronic states (84 atoms): 174 s on 16 vCPUs (Intel Xeon).", "RPBE single points on 3 structures in our DFT code, with a search for lower electronic states (84 atoms): 131 s on 16 vCPUs (Intel Xeon).", "HSE06-D3(BJ) single points on 3 structures in our DFT code, with a search for lower electronic states (84 atoms): 54 s on one H200.", "r²SCAN+rVV10 force constants by finite differences in our DFT code, 4 runs (82 to 84 atoms): 367 to 464 s each on 16 vCPUs (AMD EPYC).", "r²SCAN+rVV10 force constants by finite differences in our DFT code (2 atoms): 31 s on 8 vCPUs (AMD EPYC).", "single points of a molecule or a capped cluster in HSE06-D3(BJ), ωB97M-V, r²SCAN+rVV10, in a triple-zeta basis, in our DFT code, 5 runs (2 to 20 atoms): 4 to 41 s each on 8 vCPUs (AMD EPYC).", "CCSD(T) of a molecule or a capped cluster in a triple-zeta basis, with MP2 in a quadruple-zeta one, in our DFT code, 3 runs (20 atoms): 67 to 83 s each on 32 vCPUs (AMD EPYC).", "CCSD(T) of a molecule or a capped cluster in a triple-zeta basis, with MP2 in a quadruple-zeta one, in our DFT code (18 atoms): 85 s on 16 vCPUs (AMD EPYC).", "CCSD(T) of a molecule or a capped cluster in a triple-zeta basis, with MP2 in a quadruple-zeta one, in our DFT code (2 atoms): 7 s on 8 vCPUs (AMD EPYC)."]}